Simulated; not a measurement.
{"formula": "MgFeAlO4", "space_group": "P4_122", "property": "magnetic ground state among collinear orders", "method": {"name": "r²SCAN+U (U = 2.5 eV on Fe)", "program": "dft", "known_error": "On oxides and halides with a U in our tests, it told rightly whether a magnet has a net moment or is an antiferromagnet in 158 of 184, missed measured ordered moments by 0.3 μB on average, and gave an order to 10 of 11 that really have none. Its competing phases and elements may have used any of our builds. Put on one zero, their energies agreed within 0.13 meV per atom in nine of ten, but about one magnetic run in fifty ended in another state."}, "notes": ["The moments are spins alone, and a site's is that within a sphere whose radius is about 0.4 of its atom's shortest bond.", "A label such as O1 counts that element's sites, in the structure's order.", "In our tests on oxides, the gap in r²SCAN with a U missed measured ones by 0.5 eV on average, and was about as often too wide as too narrow."], "caution": "Some of these results are doubtful; see the notes after them.", "structure": {"cell": {"a": 5.823, "c": 8.172}, "sites": [["Mg", "4a", 0, 0.2509, 0], ["Fe", "4c", 0.2522, 0.2522, 0.375], ["Al", "4b", 0.5, 0.2506, 0], ["O", "8d", 0.0231, 0.266, 0.7481], ["O", "8d", 0.2654, 0.4846, 0.9834]], "relaxed_in": "r²SCAN+U (U = 2.5 eV on Fe)", "starting_structure": "a calculated one from the Open Quantum Materials Database"}, "values": {"magnetic_order": "antiferromagnetic", "kind_of_order_is_decided_in_this_method": true, "net_moment_μB_per_formula_unit": 0.0, "site_moments_μB": {"Fe": [3.84, -3.84], "O1": [0.15, -0.15], "O2": [0.12, -0.12]}, "list_of_orders": [{"order": "spins opposed in half of the Fe–Fe pairs at 3.54 Å, half at 3.58 Å, none at 5.80 Å and all at 5.82 Å", "energy_meV_per_magnetic_atom": -18.0}, {"order": "spins opposed in all of the Fe–Fe pairs at 3.54 Å, none at 3.58 Å, all at 5.80 Å and 2/3 at 5.82 Å", "energy_meV_per_magnetic_atom": -17.9}, {"order": "the ground state's order (spins opposed in half of the Fe–Fe pairs at 3.54 Å, half at 3.58 Å, all at 5.80 Å and 1/3 at 5.82 Å)", "energy_meV_per_magnetic_atom": -17.9}, {"order": "spins opposed in half of the Fe–Fe pairs at 3.54 Å, all at 3.58 Å, half at 5.80 Å and 1/3 at 5.82 Å", "energy_meV_per_magnetic_atom": -17.2}, {"order": "parallel spins", "energy_meV_per_magnetic_atom": 0}]}, "measured": ["Measured on MgAlFeO4 (spinel, Fd-3m): saturation moment per atom 0.043 μB."], "ground_state": {"method": "r²SCAN+U", "program": "dft", "energy_above_hull_meV_per_atom": 16}, "notes_on_the_results": {"notes": ["By their coarse meshes of k-points, the list's energies can be several meV off.", "Spins are opposed in half of the Fe–Fe pairs at 3.54 Å and in half at 3.58 Å. The spins form alternating (100) layers, 2.9 Å apart.", "This is the lowest state found from 12 collinear starts. The list's distances and energies, per Fe, are from rougher runs with fewer k-points, on the structure relaxed from parallel spins. With the full k-points, and relaxed only where that promised a gain, this state lies 17.9 meV per Fe below parallel spins. Relaxing this order promised next to no gain, so its structure is the one to which the parallel start relaxed. The order that is lowest in the list has no final run to set against this one, so the pattern of the opposed spins is in doubt. The list leaves out further states, from −16.8 up."]}}